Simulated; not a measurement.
{"guest": "N", "face": "NiAl(100)", "about": "N in place of Al, from the face inwards. That bears on whether it gathers at the face of a growing film of NiAl, or is buried in it. The face was cut from the crystal with a = 2.88 Å, with Al outermost.", "method": "Plane-wave PAW DFT in VASP 6.6.1, with its usual datasets at 450 eV. rev-vdW-DF2 made the structures, from the proposals of the learned potential PET-MAD. RPBE, BEEF-vdW and r²SCAN+rVV10 are single points on those, with all lengths scaled to each one's own lattice. The face is an ideal one, in a small cell with no other defect, and energies are electronic unless they say otherwise. The slab is Al40Ni32, 11.5 Å thick with its lowest 24 atoms held, in a cell of 0.66 nm² by 25 Å. Its k-mesh is 3×3 for structures and 4×4 shifted for energies, which are extrapolated from a Gaussian smearing of 0.2 eV, and have a dipole correction. The slab's runs have no spin, and each state was tested for a magnet from one start in rev-vdW-DF2. Against rev-vdW-DF2's, lengths are +1.3% in RPBE, +0.7% in BEEF-vdW, -0.7% in r²SCAN+rVV10. The guest is counted from NH3 less 3/2 H2, in the gas, and the atom that it replaces from solid Al, which needn't be in equilibrium with this compound.", "search": "One Al atom was replaced in each of 3 of its planes. At each site, PET-MAD relaxed 32 starts up to 1.5 Å off the site, and DFT the lowest one or two that stayed within 2.4 Å of it and left the other atoms on theirs. Any structure in which whole planes of the film had slid was set aside, even if lower, since these values are for the unfaulted film. The guest may be lower between the atoms, on top of the face, or where a neighbour has filled the site, none of which is sought here, and nor is any barrier.", "known_errors": ["Our check against measurements, mostly quoted ones, had only lone atoms in pure metals, with no halogen and only two on a lattice site. It added the interstitials' zero-point energies. For the deepest H's energy against the enthalpy of solution in the bulk, in 14 cases (H), rev-vdW-DF2 was off by a mean 0.11 eV (24% of their mean size), and by 21% in the changes between them, which met our mark. The first figure is 42% in RPBE, 52% in BEEF-vdW and 23% in r²SCAN+rVV10. For the face's state against the deepest, beside the enthalpy of segregation, in 15 cases (C, S, Si and H), rev-vdW-DF2 was off by a mean 0.29 eV (23% of their mean size), and by 56% in the changes between them, which missed our mark. The first figure is 25% in RPBE, 25% in BEEF-vdW and 30% in r²SCAN+rVV10. Those on a lattice site were off by 0.70 eV (50%) and 0.75 eV (79%), against measurements that we had marked beforehand as weak.", "In random samples, the differences between a case's states and tops moved by a mean 0.01 eV (1% of their mean size) and at most 0.10 eV, in 174 cases, with two more k-points each way in rev-vdW-DF2. Lone atoms' formation energies then moved by a mean 0.01 eV (1% of their mean size) and at most 0.14 eV, in 171 cases. The Bader charges' grid wasn't tested.", "Our DFT code, a second code with its own datasets, differed on the energies between states and tops by a mean 0.02 eV (1% of their mean size) and at most 0.14 eV, in 122 cases, and in r²SCAN+rVV10 by a mean 0.02 eV (1% of their mean size) and at most 0.15 eV, in 122 cases. It didn't repeat the formation energies.", "On lattice sites, a larger slab moved those differences in rev-vdW-DF2 by a mean 0.11 eV (13% of their mean size) and at most 0.53 eV, in 18 cases, and the formation energies by a mean 0.09 eV (5% of their mean size) and at most 0.59 eV, in 20 cases.", "Between the atoms, a larger slab moved those differences in rev-vdW-DF2 by a mean 0.08 eV (4% of their mean size) and at most 0.37 eV, in 9 cases, and the formation energies by a mean 0.05 eV (4% of their mean size) and at most 0.20 eV, in 9 cases.", "With three times the starts, on the same potential, 1 of 119 states and 1 of 15 tops were new or over 0.05 eV lower."], "sites": [{"site_under_the_outermost_atoms_Å": 0.0, "the_guest_lies": "beside or over the vacancy, rather than in it", "formation_energy_eV": {"rev-vdW-DF2": 2.46, "RPBE": 2.89, "BEEF-vdW": 2.66, "r²SCAN+rVV10": 2.72, "range": "0.43 eV, 16% of their mean size", "signs": "agree"}, "energy_over_that_at_5.7_Å_eV": {"rev-vdW-DF2": -1.69, "RPBE": -1.65, "BEEF-vdW": -1.78, "r²SCAN+rVV10": -2.07, "range": "0.42 eV, 23% of their mean size", "signs": "agree"}, "in_rev-vdW-DF2": {"move_off_the_site_Å": 1.1, "height_over_the_clean_face's_outermost_atoms_Å": -1.1, "nearest_neighbours_Å": {"Al": [1.89], "Ni": [1.95, 1.95, 1.95, 1.95]}, "bader_charge_e": -1.39, "largest_move_of_a_film_atom_Å": 0.2, "it_and_its_neighbours_Å": "N 0.00 0.00 -1.10; Al 0.00 0.00 -2.99; Ni -1.95 -0.02 -1.18; Ni 1.95 0.02 -1.18; Ni -0.01 1.95 -1.18; Ni 0.00 -1.95 -1.19"}}, {"site_under_the_outermost_atoms_Å": 2.9, "the_guest_lies": "beside or over the vacancy, rather than in it", "formation_energy_eV": {"rev-vdW-DF2": 2.88, "RPBE": 3.45, "BEEF-vdW": 3.27, "r²SCAN+rVV10": 3.49, "range": "0.61 eV, 19% of their mean size", "signs": "agree"}, "energy_over_that_at_5.7_Å_eV": {"rev-vdW-DF2": -1.27, "RPBE": -1.1, "BEEF-vdW": -1.17, "r²SCAN+rVV10": -1.3, "range": "0.20 eV, 17% of their mean size", "signs": "agree"}, "in_rev-vdW-DF2": {"move_off_the_site_Å": 1.98, "height_over_the_clean_face's_outermost_atoms_Å": -2.51, "nearest_neighbours_Å": {"Al": [1.94, 1.98, 1.98, 2.13], "Ni": [1.96, 2.04]}, "bader_charge_e": -2.09, "largest_move_of_a_film_atom_Å": 1.4, "it_and_its_neighbours_Å": "N 0.00 0.00 -2.51; Al 0.00 -1.55 -1.34; Ni 0.00 0.07 -4.47; Al -1.96 0.05 -2.80; Al 1.96 0.05 -2.80; Ni 0.00 0.89 -0.67; Al 0.00 2.11 -2.80"}}, {"site_under_the_outermost_atoms_Å": 5.7, "the_guest_lies": "beside or over the vacancy, rather than in it", "formation_energy_eV": {"rev-vdW-DF2": 4.15, "RPBE": 4.54, "BEEF-vdW": 4.45, "r²SCAN+rVV10": 4.79, "range": "0.64 eV, 14% of their mean size", "signs": "agree"}, "in_rev-vdW-DF2": {"move_off_the_site_Å": 2.3, "height_over_the_clean_face's_outermost_atoms_Å": -4.06, "nearest_neighbours_Å": {"Ni": [1.87, 1.87], "Al": [1.88, 1.88, 1.94]}, "bader_charge_e": -1.98, "largest_move_of_a_film_atom_Å": 0.41, "it_and_its_neighbours_Å": "N 0.00 0.00 -4.06; Ni -1.19 -1.42 -4.32; Ni 1.42 1.19 -4.32; Al -0.95 0.95 -2.75; Al 1.08 -1.08 -2.96; Al -0.79 0.79 -5.65"}}], "doubts": ["Some of these results are doubtful; see the notes after them."], "notes_on_the_results": {"doubts": ["The clean slab may be a magnet, as its test with spin gave no usable energy.", "The state at 0.0 Å isn't the lowest that was found. A structure with the guest over 2.4 Å from the site lies 2.20 eV lower, in rev-vdW-DF2 on the structures' mesh, and such structures weren't sought for themselves.", "The state at 2.9 Å may be a magnet, as its test with spin gave no usable energy.", "The state at 2.9 Å has one of the film's atoms 1.4 Å off its site, so its energy includes that rearrangement.", "The state at 2.9 Å isn't the lowest that was found. A structure with one of the film's atoms moved by over 1.5 Å lies 0.85 eV lower, in rev-vdW-DF2 on the structures' mesh, and such structures weren't sought for themselves.", "The state at 5.7 Å may be a magnet, as its test with spin gave no usable energy."]}, "run_times": ["rev-vdW-DF2 single points on a crystal at several volumes in VASP, 2 runs (1 to 2 atoms): 364 to 381 s each on 16 vCPUs (AMD EPYC).", "RPBE single points on a crystal at several volumes in VASP, 2 runs (1 to 2 atoms): 19 to 28 s each on 16 vCPUs (AMD EPYC).", "BEEF-vdW single points on a crystal at several volumes in VASP, 2 runs (1 to 2 atoms): 347 to 385 s each on 16 vCPUs (AMD EPYC).", "r²SCAN+rVV10 single points on a crystal at several volumes in VASP, 2 runs (1 to 2 atoms): 86 to 100 s each on 16 vCPUs (AMD EPYC).", "a search with the learned potential PET-MAD, 4 runs (72 atoms): 48 to 94 s each on 16 vCPUs (AMD EPYC, Intel Xeon).", "rev-vdW-DF2 relaxation of a slab in VASP, with the learned potential PET-MAD choosing the steps, 8 runs (72 atoms): 341 to 1,505 s each on 16 vCPUs (AMD EPYC, Intel Xeon).", "rev-vdW-DF2 single point on a slab in VASP, with Bader's charges by critic2, 4 runs (72 atoms): 453 to 614 s each on 16 vCPUs (AMD EPYC, Intel Xeon).", "RPBE, BEEF-vdW and r²SCAN+rVV10 single points on a slab in VASP, 4 runs (72 atoms): 1,686 to 2,606 s each on 16 vCPUs (AMD EPYC, Intel Xeon).", "rev-vdW-DF2 test for spin in VASP, 4 runs (72 atoms): 1,378 to 7,077 s each on 16 vCPUs (AMD EPYC).", "rev-vdW-DF2 relaxation of a molecule, and its single points in four functionals, in VASP, 2 runs (2 to 4 atoms): 132 to 197 s each on 16 vCPUs (AMD EPYC, Intel Xeon)."]}